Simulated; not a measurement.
{"formula": "Bi5Nb3O15", "space_group": "Pnc2", "property": "orbital make-up of the electronic states", "method": {"name": "r²SCAN+rVV10, with Löwdin's projections of the states", "program": "our DFT code", "known_error": "In our tests on 61 crystals, our DFT code and VASP agreed within 0.05 eV on a centre and 1 point on a share nine times in ten, but another choice of orbitals often changes a share by 10 to 60% of itself, and typically moves a centre by 0.1 eV, or by 0.3 for an early metal's d and 0.7 for a metal's p."}, "notes": ["Our DFT code projects the states on free atoms' orbitals, made orthogonal by Löwdin's method, and our own script averages over energy, so counts and shares are approximate.", "A shell's centre is the mean energy of the middle 80% of its filled states, over all its element's atoms, and its marks are the means around their 10% and 90% points. Its count includes its share of the bonds, so a formally empty shell has one too.", "What a shell has below the lowest energy that is counted, as in the 2s bands of N, O and F, is left out, so its count can be short.", "Energies are from the valence-band top, and states are counted down to −12 eV, or −17 for Bi 6s. A shell may have gaps between its marks, so its centre is a mean and needn't be a level. Weight in a distant band can pull a mark far out, and the centre too.", "The shares of the highest filled and the lowest empty state are means over any states that are degenerate with them. Those within 0.3 eV can differ, since a flatter band nearby can outweigh that state.", "The rest of the states lies in shells that aren't named, such as most elements' outer s, or in no orbital, as between the atoms. Most metals' empty p shells aren't projected on, so their neighbours' counts and shares take in part of that weight.", "These states are calculated without spin–orbit coupling, which would split Bi 6p.", "The remaining notes are on the crystal's structure and ground state.", "The gap in r²SCAN+rVV10 is typically 20 to 30% too narrow, by our tests."], "structure": {"cell": {"a": 21.429, "b": 5.459, "c": 5.53}, "sites": [["Bi", "2a", 0, 0, 0], ["Bi", "4c", 0.257, 0.0097, 0.0581], ["Bi", "4c", 0.3765, 0.5207, 0.0155], ["Nb", "2b", 0.5, 0, 0.0751], ["Nb", "4c", 0.1093, 0.0004, 0.5809], ["O", "2a", 0, 0, 0.6177], ["O", "4c", 0.0904, 0.7711, 0.8681], ["O", "4c", 0.0885, 0.2446, 0.8529], ["O", "4c", 0.1919, 0.0082, 0.5864], ["O", "4c", 0.3063, 0.7495, 0.3251], ["O", "4c", 0.3084, 0.2444, 0.3134], ["O", "4c", 0.4117, 0.5922, 0.6356], ["O", "4c", 0.4804, 0.2459, 0.3635]], "relaxed_in": "r²SCAN+rVV10", "starting_structure": "a calculated one from the Materials Project"}, "values": {"filled_shells": {"Bi 6s": {"electrons_per_atom": 1.7, "centre_eV": -8.3, "lower_mark_eV": -10.3, "upper_mark_eV": -1.4}, "Bi 6p": {"electrons_per_atom": 1.3, "centre_eV": -3.56, "lower_mark_eV": -5.5, "upper_mark_eV": -1.3}, "Nb 4d": {"electrons_per_atom": 2.5, "centre_eV": -4.4, "lower_mark_eV": -6.2, "upper_mark_eV": -2.3}, "O 2p": {"electrons_per_atom": 4.9, "centre_eV": -2.9, "lower_mark_eV": -5.6, "upper_mark_eV": -0.9}}, "shares_within_0.3_eV_of_the_valence_band_top_percent": {"O 2p": 82, "Bi 6s": 11, "Bi 6p": 4, "Nb 4d": 1, "the rest": 2}, "shares_within_0.3_eV_of_the_conduction_band_bottom_percent": {"Nb 4d": 87, "O 2p": 11, "Bi 6p": 1, "the rest": 2}, "shares_of_the_highest_filled_state_percent": {"O 2p": 99, "the rest": 1}, "shares_of_the_lowest_empty_state_percent": {"Nb 4d": 90, "O 2p": 9, "Bi 6p": 1, "the rest": 1}}, "ground_state": {"method": "r²SCAN+rVV10", "program": "our DFT code", "energy_above_hull_meV_per_atom": 14, "magnetic_order": "none"}, "run_times": {"this_property": ["Our DFT code, r²SCAN+rVV10 single point with density of states (46 atoms, 75 k-points, 300-point k-mesh for the density of states): 2.9 min on 16 vCPUs (AMD EPYC)."]}}